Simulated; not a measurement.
{"material": "amorphous P₁₅Ge₅Te₄₅Se₃₅", "nominal_atomic_percent": {"Ge": 5.0, "P": 15.0, "Se": 35.0, "Te": 45.0}, "how_its_cells_were_made": "A learned potential (a NEP) cooled 6 melts of about 100 atoms (starting temperature 1200 K) at 0.7 K/ps, under 0.3 GPa, and another, PET-MAD, annealed them. VASP, in r²SCAN+rVV10 without spin, then relaxed each glass's atoms and volume at 0 K. The melts were cooled under a load, which was chosen to bring six trial glasses near their measured densities. So fast a quench leaves more disorder than a real glass has, and the composition may really crystallise or unmix.", "cell": "Number 2 of 6. One cell's values scatter about the glass's.", "atoms_in_the_cell": {"Ge": 5, "P": 16, "Se": 36, "Te": 46}, "structure": {"method": "A learned potential's quench, last relaxed in r²SCAN+rVV10 by our DFT code.", "cubic_cell_side_angstrom": 14.928, "positions_angstrom": {"Ge": [[8.99, 0.62, 8.02], [0.53, 5.99, 7.34], [13.36, 0.95, 6.31], [4.38, 11.81, 8.9], [2.3, 9.88, 6.69]], "P": [[13.03, 11.21, 11.88], [7.92, 6.81, 8.02], [3.88, 0.67, 9.77], [4.22, 12.0, 1.35], [2.93, 13.56, 2.37], [5.59, 0.84, 8.33], [8.66, 3.77, 14.47], [7.61, 12.01, 7.59], [13.8, 4.17, 9.52], [7.64, 6.56, 1.19], [8.08, 6.99, 5.8], [13.61, 14.16, 3.78], [2.66, 6.79, 4.65], [14.91, 12.34, 3.99], [9.63, 5.37, 6.2], [11.59, 12.38, 13.1]], "Se": [[3.77, 10.05, 10.35], [1.04, 12.36, 1.96], [5.54, 11.63, 3.2], [7.1, 8.63, 12.25], [6.55, 12.56, 9.54], [0.91, 7.24, 13.58], [7.37, 1.21, 9.7], [10.86, 1.83, 8.73], [1.52, 13.0, 5.44], [12.03, 2.91, 6.17], [0.97, 4.03, 8.61], [14.05, 1.86, 0.69], [2.35, 9.05, 4.37], [8.07, 1.5, 6.01], [0.83, 5.52, 4.99], [4.15, 6.34, 6.16], [12.21, 13.91, 5.56], [10.21, 10.57, 13.33], [5.41, 13.26, 14.83], [1.6, 0.09, 13.58], [4.48, 10.85, 6.73], [12.58, 14.3, 1.91], [8.34, 4.53, 7.96], [8.51, 9.93, 7.93], [9.55, 13.21, 7.89], [14.68, 0.6, 8.2], [5.78, 7.05, 8.78], [7.69, 3.16, 12.58], [14.12, 0.47, 13.75], [10.47, 2.66, 14.68], [2.86, 13.67, 9.15], [14.18, 5.54, 11.27], [7.19, 3.59, 1.31], [3.41, 6.34, 2.53], [14.79, 1.1, 4.35], [9.14, 6.03, 14.46]], "Te": [[6.65, 6.41, 11.1], [2.69, 0.65, 0.87], [0.37, 11.46, 7.42], [11.91, 11.04, 9.62], [12.84, 5.92, 7.78], [10.86, 11.69, 2.91], [11.19, 7.29, 9.8], [5.8, 9.13, 2.95], [14.61, 13.01, 11.2], [7.14, 14.39, 4.8], [9.86, 9.34, 3.85], [2.72, 3.87, 2.27], [1.99, 7.9, 8.49], [13.84, 9.09, 4.78], [12.69, 3.47, 3.64], [5.43, 6.21, 14.88], [8.5, 14.73, 2.44], [4.11, 11.57, 12.43], [7.96, 9.08, 1.13], [4.82, 0.33, 12.09], [7.82, 11.86, 14.09], [11.27, 5.81, 3.25], [4.88, 2.97, 12.93], [13.92, 7.19, 2.71], [6.47, 5.37, 4.65], [0.06, 4.16, 14.82], [11.5, 8.94, 6.15], [3.0, 2.05, 6.14], [1.64, 11.2, 13.57], [12.5, 8.43, 0.6], [10.4, 4.91, 10.77], [9.39, 10.05, 10.46], [1.9, 3.35, 12.77], [4.95, 8.73, 13.79], [13.0, 11.01, 1.15], [10.26, 13.78, 11.46], [4.88, 3.19, 7.74], [14.45, 9.16, 9.21], [12.37, 4.5, 12.82], [4.41, 2.21, 3.75], [1.99, 8.94, 0.24], [6.55, 1.05, 0.95], [8.99, 4.12, 4.07], [12.76, 0.03, 9.97], [8.88, 14.46, 13.77], [2.9, 5.99, 12.47]]}}, "density": {"method": "The volume that VASP's r²SCAN+rVV10 gave after the learned potential's quench.", "known_error": "It was about 4% under the measured density in 32 chalcogenide glasses and films.", "g_per_cm3": 4.78}, "thermal_conductivity": {"method": "Calculated by the harmonic theory of Allen and Feldman, in r²SCAN+rVV10 without spin, by our plane-wave PAW DFT code. That relaxed the cell's atoms again at its volume, to 0.003 eV/Å, and found its force constants by perturbation theory, at 300 eV and Γ. They were interpolated to 4×4×4 wavevectors, with the long-ranged forces of the Born charges. A mode's diffusivity sums its couplings to the others by the heat flux, and we gave that sum's delta function a Gaussian's standard deviation of 0.32 meV, which is four spacings of the lower half of the modes. The modes have Bose–Einstein statistics, and the structure is frozen at every temperature. Anharmonicity, the long free paths of sound waves, any electrons' heat and a film's interfaces are left out.", "known_error": "It usually reads low, and it failed its check on changes. For about 35 chalcogenide glasses and films at room temperature, it gave a median of about 0.75 of the measured value, and 0.6 to 1.15 for eight in ten. Most bulk selenides read about 0.7, as did Ge₂Sb₂Te₅, the best-measured film, while one laboratory's films and two Te-rich glasses mostly read high. It followed the changes among bulk Ge–Ga–Se glasses, but among like tellurides it did worse than assuming none. Other temperatures are unchecked, and many such glasses soften or crystallise below 600 K.", "cautions": ["Some of these results are doubtful; see the notes after them."], "at_300_k_w_per_m_k": 0.129, "along_x_y_and_z_at_300_k_w_per_m_k": [0.125, 0.135, 0.128], "by_temperature_w_per_m_k": {"100 K": 0.122, "150 K": 0.126, "200 K": 0.128, "250 K": 0.129, "300 K": 0.129, "400 K": 0.13, "500 K": 0.13, "600 K": 0.13}, "notes_on_the_results": {"cautions": ["In this cell, some interpolated modes away from Γ are imaginary, and are left out."]}}, "dielectric_response": {"method": "Perturbation theory in r²SCAN+rVV10 by our DFT code, on one shifted k-point, with the ions' part from the harmonic modes at Γ. One soft mode can dominate that part in a cell.", "known_error": "These weren't checked against measurements, and defect levels in a quenched cell's gap can inflate them. In 99 chalcogenide cells the electronic constant was a median 6% above that of a method in VASP, and the static one 9%. In this cell, the program warned that the k-points may be too few for this response.", "electronic_dielectric_constant": 12.8, "static_dielectric_constant": 23.8, "mean_born_charges_e": {"Ge": 2.7, "P": 0.95, "Se": -1.34, "Te": 0.43}}, "run_times": ["r²SCAN+rVV10 relaxation, perturbation theory with a field and Allen–Feldman sums in our DFT code (103 atoms): 3,213 s on 16 vCPUs (AMD EPYC)."]}